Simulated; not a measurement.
{"film": "Mo", "face": "Mo(111)", "precursor": "MoO2(acac)2", "co_reactants": ["O2", "H2"], "abbreviations": {"Hacac": "acetylacetone (enol), C5H8O2", "acac": "acetylacetonate, C5H7O2"}, "about": "A calculated cycle of thermal atomic layer deposition (ALD), in growth on one face of the film itself, so it says nothing of nucleation on another material. Its values are calculated, and use a measurement only where they say so. The precursor and the process may never have been tried, and volatility wasn't calculated. * marks an adsorbed species, (g) a gas and (s) a solid. Formulas show which atoms are joined, and no multiple bonds.", "caveat": "In rev-vdW-DF2's tests of this slab with Cl, CO and an adatom, a finer k-mesh than the energies' moved an energy of adsorption by up to 0.03 eV (1.5%), a wider cell (where the site was the same) by 0.010 eV (0.6%), and more held layers by 0.06 eV (3.7%), where the percentages are of those energies' mean size.", "series": ["Thermal ALD on Mo(111) with O2 and then H2, in which the metal's precursor changes", "Thermal ALD on Mo(111) from MoO2(acac)2, in which the co-reactant changes", "Thermal ALD from MoO2(acac)2 and O2 and then H2, in which the film or its face changes"], "conditions": "MoO2(acac)2 at 10 Pa for 2 s, then O2 at 100 Pa for 10 s, then H2 at 100 Pa for 10 s, each followed by 5 s in vacuum.", "method": {"slab": "The slab was cut from the crystal at rev-vdW-DF2's lattice (a = 3.149 Å), and is 9.7 Å thick, with its lowest 50% of atoms held. In rev-vdW-DF2 its surface energy is 8% above that of the lowest face that was tried, (110).", "dft": "Plane-wave PAW DFT in our DFT code. Each adsorbed fragment and each step was calculated alone on a slab about 11 to 14 Å wide. Learned potentials proposed poses and paths, and rev-vdW-DF2 gave the structures and the adsorbates' harmonic vibrations. r²SCAN+rVV10, optB88-vdW and RPBE are single points on those. optB88-vdW is close kin to rev-vdW-DF2, so their agreement shows little. RPBE has no dispersion, and can leave a molecule unbound on those structures, which acts as a false barrier to its landing, so its kinetics means little for bulky precursors.", "network": "The steps were listed by rule: the loss of each ligand, the scissions of small fragments, chosen transfers of H and of ligands, and the ways to volatile products. A step outside that list may be faster. A metal complex or silane that any of our cycles doses is taken only in the pose in which it lands, even where a step makes it on the face. Some have a form that is lower by 0.2 to about 2 eV, so such a step can be far too slow. A larger ligand breaks down only by the one or two routes that a rough search with the learned potential PET-MAD found easiest, and takes H in one order. That choice matters: for one Ru precursor, adding other cycles' carbon fragments cut the growth 7 to 600 times, and the precursor's own deposition thousands of times.", "rates": "Harmonic transition-state theory, on the adsorbates' own modes less a saddle's lowest, with those under 50 cm⁻¹ raised to that, and ideal gases with their full entropy. There's no tunnelling, and equivalent paths count once. Diffusion and a molecule's landing in its adsorbed state are assumed to have no barrier. An atom joins or leaves a solid, with no barrier, as a bare adatom. On a flat face a lone one usually lies well above the solid, so the last ligand may leave more easily at a real step or island. A metal atom can also do so with one of the face's O, as at a kink, and in a further run with one halogen. Either can give etching, which may or may not be real. Where DFT's layers of a compound film's own elements, or of Al or Zn, gather into islands, atoms also pass straight between those and the solids, which can speed etching as well as growth, though a step's values are a lone adatom's. Other atoms first have to leave theirs.", "simulation": "Our own mean-field rate equations, with 15 sites a nm² and nothing fitted to measurements, ran from the clean face for up to 100 cycles. Residues can go on building up for thousands, so even a growth that isn't marked as still changing may later fall, or stop. By-products never return, one with a metal, Si or B but no C or H leaves no faster than its vapour pressure in that functional allows (where it isn't also a reactant, and the calculated solids and 100 Pa of O2 can make it up; RPBE's is often many powers of ten above the others', and can give false etching), and the face keeps its structure. In a cycle, residues stay on top and block the face, and a solid that their chemical potentials favour is only noted. The precursor was also run by itself, on the steps that all its cycles on this face share, and once more with its metal's carbides, nitrides, oxides and phosphides free to grow and one atomic layer of the film within reach. Any carbon of its own can also become graphite, with no barrier, in a third such run, and in no other. In those three its own O, and its N except on a nitride, are crowded as its other fragments are. No other solid has a surface of its own, so the model can miss the growth of an oxide that ends a real window. The cycles ended sooner only where they repeated exactly, or were very slow to integrate. Any others are marked as still changing if their deposit varied by over 5% plus 0.005 atoms a nm² in the last 30, unless they swing. A swing's mean can depend on the time steps. Bare foreign adatoms that are under 1e-20 a site name no solid, unless the face also holds islands of them, or bare carbon chains.", "crowding": "A fragment's binding weakens as in DFT's layers of it, or of one with the same two or more atoms other than H, and steeply beyond the densest, which a small cell can make too sharp for a large ligand. Any other, and NH3, is raised by the layer's spreading pressure times its van der Waals footprint, and if it's volatile by at most its binding. Any attraction in DFT's layers is left out, unless single atoms gather into islands. A gas with a calculated vapour pressure counts as volatile above 1e-4 Pa, a sharp switch that can itself start or stop the growth. Only this cycle's own layers lend their curves, so another cycle on this face may crowd the same fragment differently. A molecule that may lie on top of the layer takes almost no room, so one that evaporates slowly can pile up past a layer. A metal complex's saddle is raised as its reactants are, and any other by the mean of its two sides. There are no hydrogen bonds between unlike species, so NH3 and H2O are hindered too much. In 5678 of our rev-vdW-DF2 calculations of a fragment or a saddle in a layer of another, made after this rule was chosen, the mean rise was 0.52 eV, and 0.80 eV by this rule, whose mean error was 0.50 eV (77% of the rises' mean size). 40% of those layers were of O, CO, Cl or F, and 75% on pure metals. A full layer can jam, since a step's products need their whole size in it, which can give a false lack of growth. Growth can be very sensitive to those sizes: making one residue 7% smaller cut one cycle's a hundredfold, and giving fragments that differ only in H their own sizes, in place of one, moved some onsets by over 200 K, in several functionals alike. The model also assumes that H crowds only H, that bare metal atoms crowd only each other, that a co-reactant's own O, N, halogen, Si, B, Al or Zn species crowd only each other (but for O beside a halide or oxide precursor), and that all the rest crowd each other. In DFT's layers those groups do crowd each other. The assumption stands in for a real layer's defects and for reactions on top of it, so the groups' amounts can add up to more than a real face holds. One further run has a single group. Where a layer was calculated in two cells, and its lone fragment binds more strongly in the wider one than in the narrower, that gain is left out, as is any smaller repulsion. MoO and MoOH take MoO2's curve, scaled by their footprints."}, "checks_against_measurements": ["This model missed our pass mark against published processes (70% of each outcome right, and temperatures within 50 K, better than guessing their median and 75% in order). So did an earlier version, whose cases guided its changes. It ran at its own doses, on flat faces, and is fitted to no case, but wasn't built blind to any. Growth counted, self-limited or not, at any temperature that the paper tried, unless one foreign solid stayed favoured. The figures are rev-vdW-DF2's. Its new cases are too few for a pass. Of 6 processes that grew the metal, it grew it in 3, but all of those are just old cases with one more dose. In 6 that grew an oxide or a nitride, it grew no metal, but nothing else either. For 7 precursors, its temperatures of decomposition were a mean 219 K from the published ones (42% of the absolute temperature; +162 K with its sign), or 120 K (23%; +40 K) if their carbon can become graphite, against 85 K for guessing their median. Many of the published ones are only upper bounds, and one is disputed. On the old cases, which are no test of the changes, it grew the metal in 19 of the 24 that did (RPBE in 4, and rev-vdW-DF2 in 2 if every adsorbate crowds every other), and wrongly in 3 of the 11 that didn't. It was off by 78 K (16%; +58 K) in 18 lowest reported temperatures of growth, against 47 K for guessing, and by 267 K (50%; +255 K) in 8 of decomposition, or 126 K (24%; +37 K) with graphite, against 86 K. Temperatures outside 50 to 650 °C count as those ends, and without graphite 9 of the 15 precursors didn't decompose below 650 °C. Most of the processes that grew the metal burn the ligands of Ru, Rh or Ir, and none confirms the model's growth from a chloride, or of a silicide or an aluminide.", "The model also missed our pass mark on published processes for Co, Cu, Ni, Pt, W and four nitrides, with no silicide or aluminide among them. They were listed beforehand, but the model was then changed after runs on closely related cycles, and a few weren't calculated. In rev-vdW-DF2 it grew the metal in 13 of 15 that did (7 if every adsorbate crowds every other, and 4 in RPBE), though two of those were only a Cu precursor's own decomposition. The count stayed at 13 until more of nitrogen's steps were added, which made it 14, but that came after these results had been seen, so the gain is no test. It grew the metal in just 2 of 12 more that had been set aside as poorer tests. It grew a conducting nitride in 2 of 10 that did, and only from 450 °C. Of 28 that gave an oxide, another nitride or nothing, it wrongly grew the conductor in 11 (4 with that crowding), and nothing in 14. With O₂ or O₃ as the only co-reactant, all 12 processes of Co, Cu, Ni and W really gave oxides, but it gave the metal in 7. It was off by a mean 122 K (23% of the absolute temperature; +89 K with its sign) in 11 lowest reported temperatures of growth, most of all on the nitrides, against 79 K for guessing their median. In 11 temperatures of decomposition, many only bounds and none on Cu or Ni, it was off by 264 K (51%; +264 K), or 135 K (26%; +84 K) with graphite, against 66 K. Those figures count as 650 °C the 2 that didn't grow below that, and the 7 that didn't decompose (1 with graphite).", "Against the tabulated enthalpies of 26 whole reactions of 12 precursors (halides, carbonyls and RuO₄), for each molecule of precursor, the mean absolute error was 1.57 eV (47% of the mean size) in rev-vdW-DF2, 1.59 (47%) in r²SCAN+rVV10, 1.94 (57%) in optB88-vdW and 1.76 (52%) in RPBE. Every one was too far uphill in every method, so the methods' spread doesn't show this error. VASP repeated three of them in all but RPBE, and was a further 0.05 to 0.36 eV uphill (2% to 13% of the error). In rev-vdW-DF2, 93 differences between them of over 0.3 eV (5.1 on average) were 15% off, and 95% had the right sign. So rev-vdW-DF2 missed our pass mark (0.5 eV and 15%). For 3 that burn two precursors' ligands, the mean absolute error was 5.53 eV (8.9% of the mean size) in rev-vdW-DF2, 4.46 (7.1%) in r²SCAN+rVV10, 5.67 (9.1%) in optB88-vdW and 4.88 (7.8%) in RPBE. So rev-vdW-DF2 missed our pass mark (the same).", "Against 15 barriers of small molecules on Ru, Rh, Ir and NiAl, derived from measurements (three are those of functionals that match molecular beams, one of them RPBE), the mean absolute error was 0.41 eV (46% of the mean size) in rev-vdW-DF2, 0.50 (55%) in r²SCAN+rVV10, 0.35 (39%) in optB88-vdW and 0.16 (18%) in RPBE. On average rev-vdW-DF2 put the 7 from the gas 0.56 eV (77%) too low, the 5 splittings on the surface 0.29 eV (31%) too low and the 3 recombinations 0.28 eV (22%) too high. In rev-vdW-DF2, 29 differences between them of over 0.2 eV (0.87 on average) were 58% off, and 86% had the right sign. So rev-vdW-DF2 missed our pass mark (0.2 eV and 25%, with differences under 50% off and 85% right in sign). RPBE met it. Trends between faces are barely tested. No measured case had a halogen, a precursor or a large ligand, or was on Mo or a silicide.", "Against 9 binding energies of H, O and small molecules on Ru, Rh and Ir, derived from measurements, the mean absolute error was 0.33 eV (29% of the mean size) in rev-vdW-DF2, 0.49 (43%) in r²SCAN+rVV10, 0.33 (29%) in optB88-vdW and 0.29 (25%) in RPBE. In rev-vdW-DF2, all of them were too strong. RPBE's error is mostly that of NH₃ and two alkanes, which it binds too weakly or not at all. In rev-vdW-DF2, 7 differences between them of over 0.2 eV (0.61 on average) were 25% off, and 100% had the right sign. So rev-vdW-DF2 missed our pass mark (0.2 eV and 25%, with differences under 50% off and 85% right in sign). Trends between faces are barely tested. No measured case had a halogen, a precursor or a large ligand, or was on Mo or a compound."], "this_network": {"fragments": 84, "steps": {"with a saddle": 153, "with no saddle on their lowest proposed path": 3, "with an estimated top": 5, "dropped, since a fragment of theirs falls apart by itself": 1, "left out for want of a value": 1}, "layers": 13, "left_out": ["Mo(acac)2* + O* → Mo(CH3C(O)CHC(CH2)O)(acac)* + OH*"]}, "how_steps_are_given": "Each functional's list is the reaction energy and the barrier (electronic, in eV), and log10 of the rate constant per second at 200, 300 and 400 °C. All are for the bare face, and count from reactants that lie apart, so crowding changes them. A rate is the constant times each reactant's coverage, and a landing's is for one site at its dose's pressure. The bonds and the prefactor are rev-vdW-DF2's, and the prefactor goes with the electronic barrier at 300 °C. The lists of fastest steps rank only scissions, chosen transfers and desorption, and not additions or most other reverse steps, which may be faster.", "cycle": {"simulation": "rev-vdW-DF2's at 400 °C", "outcome": "self-limited growth", "its last cycle's balance for each Mo atom, to two figures, without traces but with side reactions, which an endless supply of gas can make huge": "MoO2(acac)2(g) + 3.8 O2(g) → Mo(s) + 0.77 C2H2(g) + 8.5 CO(g) + 1.2 H2(g) + 5.1 H2O(g)", "doubt": "For its gases to leave at 400 °C, the model's crowding has to weaken their binding: C2H2's by at least 1.1 eV. On a real face they may stay, or react in another way.", "route": "One closed route along that cycle's net flows, for one unit of Mo. Others run beside it, so its net reaction needn't be the balance. On balance this route takes up no H2.", "net": {"reaction": "MoO2(acac)2(g) + 11/2 O2(g) → Mo(s) + 10 CO(g) + 7 H2O(g)", "electronic energy, and free energy at 200, 300 and 400 °C with each gas at 1 bar, in eV": {"rev-vdW-DF2": [-9.43, -17.92, -19.55, -21.17], "r²SCAN+rVV10": [-8.39, -16.87, -18.51, -20.13], "optB88-vdW": [-9.55, -18.03, -19.67, -21.28], "RPBE": [-11.05, -19.53, -21.16, -22.78]}, "agreement": "The functionals agree on the sign at 300 °C, where they differ by up to 2.65 eV, or 13% of its mean size.", "by_other_methods": {"about": "Enthalpy at 298 K, partly from measurement. The gases and the solid's free atoms are in each method, in Gaussians, with rev-vdW-DF2's vibrations. The atoms condense by their elements' measured enthalpies of sublimation (CRC Handbook, 2000), and a compound forms from its elements in rev-vdW-DF2. It has no spin–orbit coupling, whose lowering of a heavy atom would put deposition further downhill. No rate or simulation uses it. Against the tabulated enthalpies of 12 reductions of gaseous halides and oxides by H₂, the mean absolute error was 0.46 eV (20% of the mean size) in ωB97M-V, 0.55 (23%) in ωB97M(2) and 0.35 (15%) in CCSD(T). So ωB97M-V missed our pass mark (0.5 eV and 15%). On the 26 reactions by which the slabs' methods were checked, the mean absolute error was 0.72 eV (21% of the mean size) in ωB97M-V, 0.85 (25%) in ωB97M(2) and 0.32 (9.4%) in CCSD(T). On the 3 that burn ligands, the mean absolute error was 1.68 eV (2.7% of the mean size) in ωB97M-V, 1.68 (2.7%) in ωB97M(2) and 0.32 (2.1%) in CCSD(T) (on the 1 that gave a value). No scored case had Rh or Ir.", "enthalpy_at_25_°C_eV": {"CCSD(T)": -16.74, "ωB97M-V": -16.15, "ωB97M(2)": -15.36}}}, "doses": [{"dose": "MoO2(acac)2", "sum": "MoO2(acac)2(g) + 4 O* → Mo(s) + 10 CO(g) + 7 H2(g)", "steps": [{"step": "MoO2(acac)2(g) → MoO2(acac)2*", "rev-vdW-DF2": [-6.98, 0.0, 3.7, 3.6, 3.6], "r²SCAN+rVV10": [-7.83, 0.0, 3.7, 3.6, 3.6], "optB88-vdW": [-6.87, 0.0, 3.7, 3.6, 3.6], "RPBE": [-3.45, 0.0, 3.7, 3.6, 3.6]}, {"step": "MoO2(acac)2* → MoO2(acac)* + acac*", "note": "Its lowest proposed path had no saddle. Any further barrier is the height of a pose on that path over the lowest one.", "rev-vdW-DF2": [-1.28, 0.2, 10.1, 10.6, 11.0], "r²SCAN+rVV10": [-1.36, 0.17, 10.3, 10.8, 11.1], "optB88-vdW": [-1.16, 0.17, 10.4, 10.9, 11.2], "RPBE": [-0.98, 0.15, 10.6, 11.0, 11.3], "log10_prefactor": 12.3}, {"step": "MoO2(acac)* → MoO2* + acac*", "note": "Its lowest proposed path only rose, with no saddle, so the barrier is a lower bound for that path.", "rev-vdW-DF2": [-0.58, 0.55, 7.5, 8.5, 9.2], "r²SCAN+rVV10": [-0.59, 0.65, 6.5, 7.6, 8.5], "optB88-vdW": [-0.58, 0.5, 8.1, 9.0, 9.6], "RPBE": [-0.68, 0.45, 8.6, 9.4, 10.0], "log10_prefactor": 13.4}, {"step": "acac* → CH3C(O)CHC(CH2)O* + H*", "times": "2", "rev-vdW-DF2": [-0.37, 0.37, 10.1, 10.5, 10.8], "r²SCAN+rVV10": [-0.5, 0.35, 10.2, 10.6, 10.9], "optB88-vdW": [-0.38, 0.43, 9.4, 10.0, 10.3], "RPBE": [-0.26, 0.55, 8.1, 8.9, 9.4], "bonds_at_the_saddle": "C–H 1.55 Å", "log10_prefactor": 13.7}, {"step": "CH3C(O)CHC(CH2)O* → CH2C(O)CHC(CH2)O* + H*", "times": "2", "rev-vdW-DF2": [-0.37, 0.24, 11.1, 11.3, 11.5], "r²SCAN+rVV10": [-0.45, 0.22, 11.2, 11.4, 11.6], "optB88-vdW": [-0.3, 0.31, 10.3, 10.7, 10.9], "RPBE": [-0.35, 0.35, 9.9, 10.4, 10.7], "bonds_at_the_saddle": "C–H 1.51 Å", "log10_prefactor": 13.4}, {"step": "CH2C(O)CHC(CH2)O* → CH2C(O)CHC(CH)O* + H*", "times": "2", "rev-vdW-DF2": [0.02, 0.93, 4.6, 6.1, 7.1], "r²SCAN+rVV10": [0.0, 1.04, 3.5, 5.1, 6.3], "optB88-vdW": [0.04, 1.01, 3.8, 5.4, 6.5], "RPBE": [0.04, 0.99, 3.9, 5.5, 6.7], "bonds_at_the_saddle": "C–H 1.63 Å", "log10_prefactor": 14.3}, {"step": "CH2C(O)CHC(CH)O* → CH2C(O)CHC(C)O* + H*", "times": "2", "rev-vdW-DF2": [-0.79, 0.28, 11.2, 11.5, 11.7], "r²SCAN+rVV10": [-0.91, 0.26, 11.4, 11.6, 11.8], "optB88-vdW": [-0.64, 0.46, 9.3, 9.9, 10.3], "RPBE": [-0.56, 0.54, 8.3, 9.1, 9.7], "bonds_at_the_saddle": "C–H 1.49 Å", "log10_prefactor": 13.9}, {"step": "CH2C(O)CHC(C)O* → CHC(O)CHC(C)O* + H*", "times": "2", "rev-vdW-DF2": [0.12, 1.17, 2.6, 4.5, 5.9], "r²SCAN+rVV10": [0.09, 1.28, 1.4, 3.5, 5.0], "optB88-vdW": [0.12, 1.17, 2.6, 4.5, 5.9], "RPBE": [0.16, 1.23, 2.0, 4.0, 5.4], "bonds_at_the_saddle": "C–H 1.85 Å", "log10_prefactor": 14.8}, {"step": "CHC(O)CHC(C)O* → CC(O)CHC(C)O* + H*", "times": "2", "rev-vdW-DF2": [0.1, 0.91, 5.3, 6.7, 7.7], "r²SCAN+rVV10": [0.07, 0.96, 4.8, 6.3, 7.4], "optB88-vdW": [0.19, 1.04, 3.9, 5.6, 6.8], "RPBE": [0.29, 1.05, 3.7, 5.4, 6.6], "bonds_at_the_saddle": "C–H 1.41 Å", "log10_prefactor": 14.7}, {"step": "CC(O)CHC(C)O* → CC(O)CHCO* + C*", "times": "2", "rev-vdW-DF2": [-0.14, 0.93, 4.2, 5.8, 7.0], "r²SCAN+rVV10": [-0.16, 0.97, 3.8, 5.5, 6.7], "optB88-vdW": [-0.19, 1.03, 3.1, 5.0, 6.3], "RPBE": [-0.33, 0.82, 5.4, 6.8, 7.8], "bonds_at_the_saddle": "C–C 2.05 Å", "log10_prefactor": 14.0}, {"step": "CC(O)CHCO* → CHC(C)O* + CO*", "times": "2", "rev-vdW-DF2": [-0.12, 0.75, 5.5, 6.8, 7.8], "r²SCAN+rVV10": [-0.16, 0.75, 5.5, 6.8, 7.8], "optB88-vdW": [-0.04, 0.83, 4.7, 6.2, 7.2], "RPBE": [-0.1, 0.8, 5.0, 6.4, 7.4], "bonds_at_the_saddle": "C–C 1.81 Å", "log10_prefactor": 13.5}, {"step": "CHC(C)O* → CC(C)O* + H*", "times": "2", "rev-vdW-DF2": [0.38, 1.23, 1.1, 3.2, 4.6], "r²SCAN+rVV10": [0.3, 1.25, 0.8, 3.0, 4.5], "optB88-vdW": [0.39, 1.27, 0.6, 2.8, 4.3], "RPBE": [0.46, 1.36, -0.3, 2.0, 3.7], "bonds_at_the_saddle": "C–H 1.60 Å", "log10_prefactor": 13.9}, {"step": "MoO2* → MoO* + O*", "rev-vdW-DF2": [0.47, 1.13, 1.3, 3.4, 4.8], "r²SCAN+rVV10": [0.54, 1.25, 0.0, 2.3, 3.9], "optB88-vdW": [0.49, 1.12, 1.4, 3.5, 4.9], "RPBE": [0.42, 0.93, 3.4, 5.1, 6.3], "bonds_at_the_saddle": "Mo–O 2.90 Å", "log10_prefactor": 13.3}, {"step": "MoO* → Mo(s) + O*, as at a kink, with no saddle by assumption", "reaction_energy_eV": {"rev-vdW-DF2": -0.01, "r²SCAN+rVV10": -0.02, "optB88-vdW": 0.01, "RPBE": 0.3}}, {"step": "CC(C)O* + O* → CC(O)CO*", "times": "2", "rev-vdW-DF2": [0.86, 1.67, -5.0, -1.9, 0.3], "r²SCAN+rVV10": [0.88, 1.79, -6.3, -2.9, -0.6], "optB88-vdW": [0.85, 1.66, -4.8, -1.8, 0.4], "RPBE": [0.7, 1.54, -3.6, -0.8, 1.3], "bonds_at_the_saddle": "C–O 1.91 Å", "log10_prefactor": 12.8}, {"step": "CC(O)CO* → CCO* + CO*", "times": "2", "rev-vdW-DF2": [-0.69, 0.6, 7.4, 8.5, 9.3], "r²SCAN+rVV10": [-0.59, 0.63, 7.2, 8.3, 9.1], "optB88-vdW": [-0.62, 0.63, 7.1, 8.2, 9.0], "RPBE": [-0.91, 0.51, 8.4, 9.3, 9.9], "bonds_at_the_saddle": "C–C 1.88 Å", "log10_prefactor": 13.8}, {"step": "CCO* → CO* + C*", "times": "2", "rev-vdW-DF2": [0.58, 0.72, 5.8, 7.1, 8.0], "r²SCAN+rVV10": [0.63, 0.75, 5.5, 6.9, 7.8], "optB88-vdW": [0.54, 0.69, 6.2, 7.4, 8.3], "RPBE": [0.52, 0.65, 6.6, 7.7, 8.6], "bonds_at_the_saddle": "C–C 2.15 Å", "log10_prefactor": 13.5}, {"step": "C* + O* → CO*", "times": "4", "rev-vdW-DF2": [0.9, 1.55, -2.9, -0.1, 1.9], "r²SCAN+rVV10": [0.99, 1.65, -4.0, -1.0, 1.2], "optB88-vdW": [0.9, 1.55, -3.0, -0.1, 1.9], "RPBE": [0.62, 1.44, -1.8, 0.8, 2.7], "bonds_at_the_saddle": "C–O 1.76 Å", "log10_prefactor": 13.5}, {"step": "CO* → CO(g)", "times": "10", "rev-vdW-DF2": [2.03, 2.03, -5.0, -1.3, 1.3], "r²SCAN+rVV10": [2.18, 2.18, -6.6, -2.6, 0.1], "optB88-vdW": [1.92, 1.92, -3.8, -0.3, 2.1], "RPBE": [1.42, 1.42, 1.5, 4.0, 5.8], "log10_prefactor": 16.6}, {"step": "2 H* → H2*", "times": "7", "rev-vdW-DF2": [0.9, 1.0, 2.9, 4.7, 6.0], "r²SCAN+rVV10": [1.05, 1.12, 1.6, 3.7, 5.1], "optB88-vdW": [0.91, 1.03, 2.6, 4.5, 5.8], "RPBE": [0.9, 1.0, 2.9, 4.7, 6.0], "bonds_at_the_saddle": "H–H 1.21 Å", "log10_prefactor": 13.5}, {"step": "H2* → H2(g)", "times": "7", "rev-vdW-DF2": [0.22, 0.22, 12.4, 12.7, 12.9], "r²SCAN+rVV10": [0.3, 0.3, 11.6, 12.0, 12.3], "optB88-vdW": [0.19, 0.19, 12.8, 13.0, 13.1], "RPBE": [0.03, 0.03, 13.0, 13.1, 13.1], "log10_prefactor": 14.7}]}, {"dose": "O2", "sum": "11/2 O2(g) → 11 O*", "steps": [{"step": "O2(g) → 2 O*", "times": "11/2", "note": "No minimum was found for O2*, whose pieces stand for it.", "rev-vdW-DF2": [-7.51, 0.0, 5.2, 5.1, 5.1], "r²SCAN+rVV10": [-7.72, 0.0, 5.2, 5.1, 5.1], "optB88-vdW": [-7.55, 0.0, 5.2, 5.1, 5.1], "RPBE": [-6.36, 0.0, 5.2, 5.1, 5.1]}]}, {"dose": "H2", "sum": "7 H2(g) + 7 O* → 7 H2O(g)", "steps": [{"step": "H2(g) → H2*", "times": "7", "rev-vdW-DF2": [-0.22, 0.0, 5.8, 5.7, 5.7], "r²SCAN+rVV10": [-0.3, 0.0, 5.8, 5.7, 5.7], "optB88-vdW": [-0.19, 0.0, 5.8, 5.7, 5.6], "RPBE": [-0.03, 0.0, 4.2, 4.3, 4.4]}, {"step": "H2* + O* → OH* + H*", "times": "7", "rev-vdW-DF2": [-0.28, 0.48, 7.8, 8.6, 9.2], "r²SCAN+rVV10": [-0.41, 0.49, 7.7, 8.5, 9.1], "optB88-vdW": [-0.3, 0.46, 8.1, 8.8, 9.4], "RPBE": [-0.5, 0.29, 9.8, 10.3, 10.6], "bonds_at_the_saddle": "H–H 0.98 Å, H–O 1.30 Å", "log10_prefactor": 12.8}, {"step": "2 OH* → H2O* + O*", "times": "7", "rev-vdW-DF2": [0.44, 0.44, 8.8, 9.7, 10.4], "r²SCAN+rVV10": [0.56, 0.56, 7.6, 8.7, 9.5], "optB88-vdW": [0.51, 0.51, 8.1, 9.1, 9.9], "RPBE": [0.54, 0.54, 7.8, 8.9, 9.7], "bonds_at_the_saddle": "O–H 1.13 Å, H–O 1.32 Å", "log10_prefactor": 13.6}, {"step": "H2O* → H2O(g)", "times": "7", "rev-vdW-DF2": [0.77, 0.77, 7.4, 8.6, 9.5], "r²SCAN+rVV10": [0.89, 0.89, 6.1, 7.6, 8.6], "optB88-vdW": [0.77, 0.77, 7.4, 8.7, 9.5], "RPBE": [0.41, 0.41, 11.2, 11.8, 12.2], "log10_prefactor": 15.4}, {"step": "H* + O* → OH*", "times": "7", "rev-vdW-DF2": [0.62, 1.49, -1.9, 0.8, 2.7], "r²SCAN+rVV10": [0.64, 1.62, -3.3, -0.3, 1.7], "optB88-vdW": [0.6, 1.54, -2.4, 0.4, 2.3], "RPBE": [0.4, 1.41, -1.1, 1.5, 3.3], "bonds_at_the_saddle": "O–H 1.35 Å", "log10_prefactor": 13.9}]}]}, "competing_reactions": {"fastest_steps_of_each_reactant_and_ligand": {"MoO2(acac)2*": [{"step": "MoO2(acac)2* → MoO2(CH3C(O)CHC(CH2)O)(acac)* + H*", "rev-vdW-DF2": [-1.27, 0.3, 10.7, 11.1, 11.4], "r²SCAN+rVV10": [-1.42, 0.31, 10.6, 11.0, 11.3], "optB88-vdW": [-1.08, 0.34, 10.3, 10.8, 11.1], "RPBE": [-0.53, 0.34, 10.4, 10.8, 11.1], "bonds_at_the_saddle": "C–H 1.55 Å", "log10_prefactor": 13.8}, {"step": "MoO2(acac)2* → MoO2(acac)* + acac*", "values": "as above"}, {"step": "MoO2(acac)2* → MoO(acac)2* + O*", "note": "Its top isn't a converged saddle, but is held where a learned potential's was.", "rev-vdW-DF2": [-0.91, 0.5, 7.4, 8.4, 9.2], "r²SCAN+rVV10": [-0.94, 0.49, 7.4, 8.4, 9.2], "optB88-vdW": [-0.79, 0.5, 7.4, 8.4, 9.1], "RPBE": [-0.48, 0.51, 7.2, 8.3, 9.0], "log10_prefactor": 12.8}, {"step": "MoO2(acac)2* → MoO2(acac)2(g)", "rev-vdW-DF2": [6.98, 6.98, -52.7, -39.5, -30.3], "r²SCAN+rVV10": [7.83, 7.83, -61.8, -47.0, -36.7], "optB88-vdW": [6.87, 6.87, -51.6, -38.6, -29.5], "RPBE": [3.45, 3.45, -15.1, -8.5, -3.9], "log10_prefactor": 21.8}], "H2*": [{"step": "H2* → H2(g)", "values": "as above"}, {"step": "H2* → 2 H*", "rev-vdW-DF2": [-0.9, 0.1, 12.6, 12.6, 12.7], "r²SCAN+rVV10": [-1.05, 0.07, 12.9, 12.9, 12.9], "optB88-vdW": [-0.91, 0.12, 12.4, 12.5, 12.5], "RPBE": [-0.9, 0.1, 12.6, 12.6, 12.7], "bonds_at_the_saddle": "H–H 1.21 Å", "log10_prefactor": 13.5}, {"step": "H2* + O* → OH* + H*", "values": "as above"}], "acac*": [{"step": "acac* → CH3C(O)CHC(CH2)O* + H*", "values": "as above"}, {"step": "acac* + O* → CH3C(O)CHC(CH2)O* + OH*", "rev-vdW-DF2": [0.25, 0.78, 5.5, 6.7, 7.5], "r²SCAN+rVV10": [0.14, 0.81, 5.3, 6.5, 7.4], "optB88-vdW": [0.22, 0.84, 4.9, 6.2, 7.1], "RPBE": [0.14, 0.84, 4.9, 6.2, 7.1], "bonds_at_the_saddle": "C–H 1.47 Å, H–O 1.31 Å", "log10_prefactor": 13.6}]}, "the_precursor_alone": {"about": "One dose and purge of the precursor on the clean face at 400 °C, in rev-vdW-DF2's simulation.", "gases_given_off_less_taken_up_per_nm2": {"H2(g)": 18, "CO(g)": 15, "MoO2(acac)2(g)": -2.6}, "left_on_each_nm2": {"C2*": 5.2, "Mo*": 0.97, "O*": 0.32, "CC(C)O*": 0.28, "MoO2*": 0.051}, "one_of_its_routes": "MoO2(acac)2(g) → Mo(s) + 6 CO(g) + 7 H2(g) + 2 C2*", "steps": [{"step": "MoO2(acac)2(g) → MoO2(acac)2*", "values": "as above"}, {"step": "MoO2(acac)2* → MoO2(acac)* + acac*", "values": "as above"}, {"step": "MoO2(acac)* → MoO2* + acac*", "values": "as above"}, {"step": "acac* → CH3C(O)CHC(CH2)O* + H*", "times": "2", "values": "as above"}, {"step": "CH3C(O)CHC(CH2)O* → CH2C(O)CHC(CH2)O* + H*", "times": "2", "values": "as above"}, {"step": "CH2C(O)CHC(CH2)O* → CH2C(O)CHC(CH)O* + H*", "times": "2", "values": "as above"}, {"step": "CH2C(O)CHC(CH)O* → CH2C(O)CHC(C)O* + H*", "times": "2", "values": "as above"}, {"step": "CH2C(O)CHC(C)O* → CHC(O)CHC(C)O* + H*", "times": "2", "values": "as above"}, {"step": "CHC(O)CHC(C)O* → CC(O)CHC(C)O* + H*", "times": "2", "values": "as above"}, {"step": "CC(O)CHC(C)O* → CC(O)CHCO* + C*", "times": "2", "values": "as above"}, {"step": "CC(O)CHCO* → CHC(C)O* + CO*", "times": "2", "values": "as above"}, {"step": "CHC(C)O* → CC(C)O* + H*", "times": "2", "values": "as above"}, {"step": "MoO2* → MoO* + O*", "values": "as above"}, {"step": "MoO* → Mo(s) + O*, as at a kink, with no saddle by assumption", "values": "as above"}, {"step": "2 H* → H2*", "times": "7", "values": "as above"}, {"step": "H2* → H2(g)", "times": "7", "values": "as above"}, {"step": "CC(C)O* + O* → CC(O)CO*", "times": "2", "values": "as above"}, {"step": "CC(O)CO* → CCO* + CO*", "times": "2", "values": "as above"}, {"step": "CCO* → C2* + O*", "times": "2", "rev-vdW-DF2": [-1.1, 0.66, 6.5, 7.6, 8.5], "r²SCAN+rVV10": [-1.18, 0.64, 6.6, 7.8, 8.6], "optB88-vdW": [-1.12, 0.63, 6.7, 7.9, 8.7], "RPBE": [-0.87, 0.75, 5.5, 6.8, 7.8], "bonds_at_the_saddle": "C–O 1.70 Å", "log10_prefactor": 13.4}, {"step": "C* + O* → CO*", "times": "2", "values": "as above"}, {"step": "CO* → CO(g)", "times": "6", "values": "as above"}]}, "by_thermodynamics": {"about": "Each reactant's most favourable overall reaction by itself or with the film, whatever its rate, among the calculated solids and this network's gases, by rev-vdW-DF2's free energy at 300 °C.", "MoO2(acac)2": {"reaction": "22 Mo(s) + MoO2(acac)2(g) → 10 Mo2C(s) + 3 MoO2(s) + 7 H2(g)", "electronic energy, and free energy at 200, 300 and 400 °C with each gas at 1 bar, in eV": {"rev-vdW-DF2": [-9.83, -14.19, -14.71, -15.26], "r²SCAN+rVV10": [-9.15, -13.51, -14.02, -14.58], "optB88-vdW": [-9.86, -14.22, -14.74, -15.29], "RPBE": [-4.79, -9.15, -9.66, -10.22]}, "agreement": "The functionals agree on the sign at 300 °C, where they differ by up to 5.08 eV, or 38% of its mean size."}, "O2": {"reaction": "Mo(s) + O2(g) → MoO2(s)", "electronic energy, and free energy at 200, 300 and 400 °C with each gas at 1 bar, in eV": {"rev-vdW-DF2": [-6.27, -5.32, -5.13, -4.94], "r²SCAN+rVV10": [-6.48, -5.53, -5.34, -5.15], "optB88-vdW": [-6.56, -5.61, -5.42, -5.23], "RPBE": [-5.19, -4.23, -4.04, -3.86]}, "agreement": "The functionals agree on the sign at 300 °C, where they differ by up to 1.38 eV, or 28% of its mean size."}, "H2": "none"}, "decomposition_in_the_gas": {"method": "Single points in Gaussian bases in our DFT code, on PBE0-D3(BJ) structures, for the single steps that a search with the learned potential OrbMol-v2 found likeliest. Saddles have transition-state theory's rates, and bonds that break without one a ceiling, from rejoining at every collision. The rates are for 10 Pa of the vapour in 100 Pa of N2, and are forward ones alone, so less is lost where the products rejoin. Surfaces, chains and routes of several steps aren't counted, and can be far faster. Against 5 measured rates of silanes' and aluminium alkyls' eliminations at high pressure, the rates were off by a mean factor of 18.1 in ωB97M-V, 19.8 in PBE0-D3(BJ) and 86.0 in r²SCAN-D4. As free-energy barriers, in ωB97M-V, 8 differences between them of over 0.2 eV (0.68 on average) were 29% off, and 100% had the right sign. So ωB97M-V missed our pass mark (tenfold, with differences under 50% off and 85% right in sign). No transition metal's rate was checked, nor the slowing at low pressure. These rates aren't in the simulation.", "MoO2(acac)2": {"fastest_at_400_°C": "MoO2(acac)2 → MoO2(CH3C(O)CHC(CH2)O) + Hacac", "log10 of the calculated channels' forward rate per second at 200, 300 and 400 °C": {"ωB97M-V": [-7.6, -4.1, -1.4], "PBE0-D3(BJ)": [-6.2, -2.9, -0.6], "r²SCAN-D4": [-5.9, -2.7, -0.4], "ωB97M(2)": [-8.1, -4.5, -2.0], "CCSD(T)": [-8.0, -4.4, -1.9]}}, "O2": {"fastest_at_400_°C": "O2 → 2 O", "log10 of a ceiling on the calculated channels' forward rate per second at 200, 300 and 400 °C": {"ωB97M-V": [-48.3, -38.7, -32.0], "PBE0-D3(BJ)": [-49.1, -39.4, -32.5], "r²SCAN-D4": [-51.4, -41.2, -34.1], "ωB97M(2)": [-47.9, -38.4, -31.7], "CCSD(T)": [-45.8, -36.6, -30.2]}}, "H2": {"fastest_at_400_°C": "H2 → 2 H", "log10 of a ceiling on the calculated channels' forward rate per second at 200, 300 and 400 °C": {"ωB97M-V": [-39.8, -31.6, -25.8], "PBE0-D3(BJ)": [-38.0, -30.1, -24.5], "r²SCAN-D4": [-39.4, -31.3, -25.6], "ωB97M(2)": [-39.8, -31.6, -25.8], "CCSD(T)": [-40.2, -31.9, -26.1]}}}}, "simulated_growth": {"about": "Simulated every 25 °C. Growth is the metal's atoms a nm² in the last cycle, and counts from 0.15. It's unlimited, as in chemical vapour deposition, if it's over 30 or if a dose of the precursor by itself still deposits over a quarter as much after 200 to 1,900 s of it, on the shared steps, which lack any traps or routes that this cycle's add. That deposit may then still be changing, by tenfold or more. What one reactant deposits otherwise is named at about that share, and etching is a net loss of the metal. Such rates assume an endless supply of gas. Self-limited growth needn't be saturated, since the cycle may clear the residues that stop a reactant by itself. A window is where growth is self-limited, the metal's share of the deposit is within 9 at.% of the film's, the precursor doesn't go on depositing with its residues, and no foreign solid is named. One is named only if it's favoured at the end of every dose (in unlimited growth, of the precursor's), among the elements and the incomplete set of compounds, nearly all binary, that were calculated. The face also has to hold over one atom a nm² of each of its foreign elements, even if only in whole ligands, so a solid may be favoured within a window too. Of several, the one that gains most for each of its atoms is named, though another may be more stable. Where the cycles swing, and no solid passes that test in all of them, one that passes it in over half of them is named. All four functionals put every checked deposition from a halide, a carbonyl or RuO4 too far uphill, by about half of its enthalpy's mean size, so a lack of growth, or etching, may be false even where they agree.", "doubt": "As the precursor lands, a ligand already lets go of much of its hold on the metal, so its binding includes that, and its first barriers aren't those of the whole molecule. Whether a search finds such a form is partly chance, and can make similar precursors' binding differ by over 2 eV. The precursor's carbon has no sink in the model's main runs, so any that stays shuts the face, and limits the growth by assumption. A lack of deposition by the precursor alone, or a window's upper end, is therefore no sign that it's stable. In the other limit, if its carbon can also become graphite with no barrier, which may be too easy, the precursor alone first goes on depositing at 475 °C in rev-vdW-DF2. Only bare C atoms and chains become graphite, so any other fragments can jam the face, and delay that by over 100 K. MoO2 or MoO3 leaves as fast as its vapour pressure in the model allows at 650 °C in rev-vdW-DF2; 325 to 350 and 625 to 650 °C in RPBE. That rate is an upper bound, and the pressure can be several powers of ten off, so any etching, onset or end of growth there is unsure. At 400 °C in r²SCAN+rVV10 the cycles don't settle, but swing, and their mean is given. Such swings need the model's uniform layer, and may not be real. Up to 400 °C the film is etched as MoO3 in only some functionals (325 to 400 °C in RPBE), so that may be their error. At 325 °C that gas's vapour pressure is about 1e-17 Pa in rev-vdW-DF2, 1e-21 Pa in r²SCAN+rVV10, 1e-19 Pa in optB88-vdW and 1e-6 Pa in RPBE. In rev-vdW-DF2 at 175 to 500 and 650 °C the cycles leave over 1.5 units of adsorbed oxide on each nm². Its crowding is from DFT's layers, which from 5 or 6 units a nm² are two storeys of linked oxide, so a real face may go on oxidising. Those curves are unsure among O*, and any oxyhalides keep their footprints. Near or below the simulated amounts of O*, DFT's layers rebuild the face or react, so their saturation is unsure, and a real face may go on reacting. Whether rev-vdW-DF2 has a window rests on which adsorbates are assumed to crowd each other.", "rev-vdW-DF2": {"outcomes": {"50 to 375 °C": "no growth of Mo, with solid MoO2 favoured", "400 to 475 °C": "self-limited growth", "500 to 625 °C": "self-limited growth, with solid Mo2C favoured", "650 °C": "self-limited growth"}, "°C": [100, 150, 200, 250, 300, 350, 400], "Mo in a cycle": [0, 0, 0, 0, 0, 0, 1.8], "Mo from the precursor alone, with no sink for its carbon": [0, 0, 0, 0, 0.014, 0, 0], "Mo from the precursor alone, if its residues can form solids, and its carbon graphite, with no barrier": [0.02, 0, 0, 0.011, 0, 0, 0], "C left in broken ligands by its first dose": [14, 12, 11, 8.5, 7.8, 8.1, 11], "at_375_°C_where_the_cycles_give_no_growth": {"left_on_each_nm2": {"O*": 3.9, "MoO2*": 2.4, "Mo*": 0.84, "MoO3*": 0.79}, "most_limiting_step": "2 OH* → H2O* + O*, in the dose and purge of H2. Its barrier on the bare face is 0.44 eV. Made ten times faster both ways, it raises the growth a few cycles later from 1e-08 to 0.53, the most of 8 tried that pile up no residue. Over the last 20 of 200 more cycles the mean growth is 0.53 with that haste, and -5.4e-09 without."}}, "r²SCAN+rVV10": {"outcomes": {"50 to 400 °C": "no growth of Mo, with solid MoO2 favoured", "425 to 500 °C": "self-limited growth", "525 to 650 °C": "self-limited growth, with solid Mo2C favoured"}, "°C": [100, 150, 200, 250, 300, 350, 400], "Mo in a cycle": [0, 0, 0, 0, 0, 0, 0], "Mo from the precursor alone, with no sink for its carbon": [0, 0, 0, -0.0057, 0.011, 0, 0], "Mo from the precursor alone, if its residues can form solids, and its carbon graphite, with no barrier": [0, 0.017, 0, 0, 0.025, 0, 0], "where_the_layer_swings_from_cycle_to_cycle_so_that_the_last_ones'_mean_is_given": "400 °C", "C left in broken ligands by its first dose": [9.1, 14, 13, 11, 8.8, 8.2, 8.8], "at_400_°C_where_the_cycles_give_no_growth": {"left_on_each_nm2": {"O*": 3.9, "MoO2*": 3.5, "MoO3*": 1.3, "Mo*": 0.56}}}, "optB88-vdW": {"outcomes": {"50 to 400 °C": "no growth of Mo, with solid MoO2 favoured", "425 to 500 °C": "self-limited growth", "525 to 600 °C": "self-limited growth, with solid Mo2C favoured", "625 to 650 °C": "self-limited growth"}, "°C": [100, 150, 200, 250, 300, 350, 400], "Mo in a cycle": [0, 0, 0, 0, 0, 0, 0], "Mo from the precursor alone, with no sink for its carbon": [0.011, 0, 0, 0.012, 0, 0, 0], "Mo from the precursor alone, if its residues can form solids, and its carbon graphite, with no barrier": [0.022, 0.015, 0, 0.081, 0.63, 2.9, 1.7], "C left in broken ligands by its first dose": [14, 13, 11, 8.2, 7.8, 9.1, 12], "at_400_°C_where_the_cycles_give_no_growth": {"left_on_each_nm2": {"O*": 9.0, "MoO2*": 6.7, "Mo*": 1.2}, "most_limiting_step": "None was confirmed. Making OH* + H* → H2O* ten times faster both ways raises the growth a few cycles later from 5.4e-08 to 0.00099, the most of 8 tried that pile up no residue, but that gain fades. Over the last 20 of 200 more cycles the mean growth is 2.5e-09 with that haste, and -1.8e-09 without. No other step was followed so long."}}, "RPBE": {"outcomes": {"50 to 300 °C": "no growth of Mo, with solid Mo4O11 favoured", "325 to 350 °C": "etching, with solid Mo4O11 favoured", "375 to 450 °C": "etching", "475 to 500 °C": "self-limited growth, with solid Mo2C favoured", "525 to 575 °C": "self-limited growth", "600 to 650 °C": "etching"}, "°C": [100, 150, 200, 250, 300, 350, 400], "Mo in a cycle": [0, 0, 0, 0, 0.018, -2.3, -3.9], "Mo from the precursor alone, with no sink for its carbon": [0, 0, 0, 0, 0.023, 0, 0], "Mo from the precursor alone, if its residues can form solids, and its carbon graphite, with no barrier": [0, 0, 0, 0, 0.021, 0.55, 1.6], "still_changing_in_the_last_cycle": "300 °C", "C left in broken ligands by its first dose": [7.0, 6.8, 7.6, 6.9, 6.7, 6.5, 7.3], "at_300_°C_where_the_cycles_give_no_growth": {"left_on_each_nm2": {"O*": 8.6, "MoO2*": 6.9, "Mo*": 1.1}, "most_limiting_step": "None was confirmed. Making MoO2* → MoO* + O* ten times faster both ways raises the growth a few cycles later from 0.018 to 0.075, the most of 6 tried that pile up no residue, but that gain fades. Over the last 20 of 200 more cycles the mean growth is -0.015 with that haste, and -0.0066 without. No other step was followed so long."}}, "rev-vdW-DF2, if every adsorbate crowds every other": {"50 to 100 °C": "no growth of Mo, with solid MoO2 favoured", "125 to 425 °C": "no growth of Mo, with solid C favoured", "450 to 625 °C": "self-limited growth, with solid Mo2C favoured", "650 °C": "self-limited growth"}}, "one_simulated_cycle": {"about": "Cycle 6 of rev-vdW-DF2's simulation at 400 °C, on each nm². Only the largest amounts are given.", "doses": [{"dose": "MoO2(acac)2", "gases_given_off_less_taken_up": {"CO(g)": 15, "H2(g)": 13, "MoO2(acac)2(g)": -1.8}, "left_after_its_purge": {"O*": 2.2, "MoO2*": 2.1, "C2*": 1.9, "Mo*": 0.97, "MoO3*": 0.077}}, {"dose": "O2", "gases_given_off_less_taken_up": {"O2(g)": -6.9, "CO(g)": 0.0076}, "left_after_its_purge": {"O*": 16, "MoO2*": 2.2, "C2*": 1.9, "Mo*": 0.97}}, {"dose": "H2", "gases_given_off_less_taken_up": {"H2(g)": -11, "H2O(g)": 9.3, "C2H2(g)": 1.4, "CO(g)": 0.88}, "left_after_its_purge": {"MoO2*": 3.4, "O*": 2.9, "Mo*": 0.97, "MoO3*": 0.25}}]}, "simulated_window_up_to_400_°C": {"rev-vdW-DF2": "400 °C", "r²SCAN+rVV10": "none", "optB88-vdW": "none", "RPBE": "none", "agreement": "The functionals disagree on whether there is one.", "rev-vdW-DF2, if every adsorbate crowds every other": "none", "rev-vdW-DF2, if the steps whose tops weren't found have no barrier": "400 °C", "what the precursor's own deposition leaves of each window if its carbon can also become graphite with no barrier": {"rev-vdW-DF2": "400 °C"}, "caveat": "Within rev-vdW-DF2's window, a long dose of the precursor by itself favours solid C. It might go on decomposing on that solid, which the model can't show, so a real window may end far lower.", "solids_within_a_cycle": "At 400 °C rev-vdW-DF2 favours solid C after MoO2(acac)2, by 0.56 eV an atom; and C after O2, by 3.16 eV an atom. The model keeps such atoms on top, for another dose to remove, so a real film may be less pure, or that solid."}}